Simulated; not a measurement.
{"formula": "Ce3CdAlS7", "space_group": "P6_3", "property": "surface energy and band edges", "of": {"face": "(1 0 -1 0)", "terminations": ["2 Cd, with 2 S at 0.88 Å beneath it as cut", "2 S, with Ce at 0.37 Å beneath it as cut"]}, "method": {"name": "r²SCAN on a slab", "program": "dft"}, "notes": ["The cut breaks 9.5 Cd–S (2.65 to 2.76 Å) and 9.5 Ce–S (2.93 to 3.05 Å) bonds per nm², for the two new faces together.", "The slab's two sides differ, so its energy and stress are their means, and any pair of numbers is in the order of the terminations.", "The slab is bare and stoichiometric. A learned potential (PET-OMat) chose its cut.", "The remaining notes are on the crystal's structure and ground state.", "r²SCAN leaves the 4f electron of trivalent Ce at the Fermi level, which can make an insulator a metal. A partly filled 4f shell has several states in r²SCAN, and a calculation can end in one that is up to 0.1 eV per atom above the lowest.", "r²SCAN can choose the wrong magnetic order, or give one to a crystal that really has none."], "caution": "Some of these results are doubtful; see the notes after them.", "structure": {"cell": {"a": 10.148, "c": 6.204}, "sites": [["Ce", "6c", 0.142, 0.3783, 0], ["Cd", "2a", 0, 0, 0.2911], ["Al", "2b", "1/3", "2/3", 0.421], ["S", "2b", "1/3", "2/3", 0.782], ["S", "6c", 0.0985, 0.2502, 0.556], ["S", "6c", 0.1018, 0.5809, 0.2712]], "relaxed_in": "r²SCAN", "starting_structure": "a calculated one from the Materials Project", "slab": {"atoms": 72, "thickness_A": 26.4, "surface_cell": {"a": 6.2, "b": 10.15, "gamma": 90.0}}}, "values": {"mean_surface_energy_J_per_m2": null, "ionisation_energy_eV": null, "electron_affinity_eV": null}, "ground_state": {"method": "r²SCAN", "program": "dft", "energy_above_hull_meV_per_atom": 20, "magnetic_order": "ferromagnetic", "kind_of_order_is_decided_in_this_method": false}, "notes_on_the_results": {"notes": ["Those differ slightly, which adds to the error of any difference between the runs, and can by itself fail a check.", "As cut, the slab has an electric field inside, from a polar cut or from charge that passes between its sides, and it wasn't relaxed. Another termination of this face needn't have one. Such a field tilts a slab's levels, and makes its energy depend on its thickness. So its figures are unreliable, and none is given as a value.", "The remaining notes are on the crystal's structure and ground state.", "The magnetic order is undecided, since the runs disagree on how the lowest states rank.", "Beside the open 4f shell of trivalent Ce, the gap in r²SCAN usually opens at the 4f levels, and one of this size was typically a third of HSE06's in our tests."], "on_the_method": {"known_error": "None applies, since it gives no value."}}, "run_times": {"this_property": ["The learned potential PET-OMat, first guess at the structure, which DFT may not use (24 atoms): 9 s on 4 vCPUs (AMD EPYC).", "The learned potential PET-OMat, screening and relaxations of candidate slabs, 4 runs: from 2.1 min (at most 96 atoms, 1 face) to 7.2 min (at most 96 atoms, 12 faces) on 16 vCPUs, summing to 15 min.", "r²SCAN single point, 5 runs (spin-polarised): from 3.4 min (24 atoms, 60 k-points) to 33 min (120 atoms, 6 k-points, cell with vacuum) on 16 vCPUs, summing to 77 min.", "r²SCAN single point, 5 runs (spin-polarised, cell with vacuum): from 23 min (72 atoms, 54 k-points) to 1.8 h (120 atoms, 24 k-points) on 32 vCPUs (Intel Xeon), summing to 4.6 h.", "r²SCAN single point (24 atoms, 456 k-points, spin-polarised): 45 s on one H100 GPU.", "r²SCAN relaxation in a fixed cell, 2 runs (72 atoms, spin-polarised, cell with vacuum): 22 min (12 k-points, 6 steps) and 76 min (6 k-points, 28 steps) on 16 vCPUs (Intel Xeon).", "r²SCAN relaxation in a fixed cell (120 atoms, 12 k-points, spin-polarised, cell with vacuum, 7 steps): 47 min on 32 vCPUs (Intel Xeon).", "r²SCAN single point with band energies (120 atoms, 24 k-points, bands at 14 k-points, spin-polarised, cell with vacuum): 86 min on 32 vCPUs (Intel Xeon).", "HSE06 single point with band energies (24 atoms, 16 k-points, bands at 4 k-points, spin-polarised): 38 min on 16 vCPUs (AMD EPYC).", "r²SCAN single point with band energies (24 atoms, 16 k-points, bands at 1 k-point, spin-polarised): 14 min on 4 vCPUs (AMD EPYC).", "r²SCAN single point with band energies (24 atoms, 45 k-points, bands at 1 k-point, spin-polarised): 14 min on 16 vCPUs (Intel Xeon).", "HSE06 single point, with its SCF unconverged, 2 runs (72 atoms, 4 k-points, spin-polarised, cell with vacuum): 95 min to 2.3 h each on 32 vCPUs (Intel Xeon).", "r²SCAN single point, with its SCF unconverged (24 atoms, 60 k-points, spin-polarised): 18 min on 4 vCPUs (AMD EPYC 9R45).", "r²SCAN single point, with its SCF unconverged, 5 runs (spin-polarised): from 31 min (72 atoms, 9 k-points, cell with vacuum) to 2.5 h (72 atoms, 36 k-points, cell with vacuum) on 16 vCPUs, summing to 5.3 h.", "r²SCAN single point, 3 runs (spin-polarised): from 11 min (24 atoms, 54 k-points) to 91 min (48 atoms, 15 k-points, cell with vacuum) on 16 vCPUs, summing to 2.1 h.", "r²SCAN single point, 2 runs (spin-polarised): 2.1 h (24 atoms, 432 k-points) and 3.5 h (72 atoms, 9 k-points, cell with vacuum) on 32 vCPUs (Intel Xeon).", "r²SCAN relaxation in a fixed cell, with its SCF unconverged (48 atoms, 12 k-points, spin-polarised, cell with vacuum): 24 min on 16 vCPUs (Intel Xeon).", "r²SCAN relaxation in a fixed cell (48 atoms, 12 k-points, spin-polarised, cell with vacuum, 8 steps): 2.2 h on 32 vCPUs (Intel Xeon).", "r²SCAN single point, unfinished (72 atoms, 9 k-points, spin-polarised, cell with vacuum): 5.0 h on 32 vCPUs (Intel Xeon).", "r²SCAN single point, out of memory (72 atoms, 36 k-points, spin-polarised, cell with vacuum): 3 s on 32 vCPUs (Intel Xeon).", "r²SCAN single point with band energies, with its SCF unconverged (24 atoms, 45 k-points, bands at 1 k-point, spin-polarised): 10 min on 16 vCPUs (Intel Xeon).", "Together these used 948 vCPU-hours and 45 s of an H100.", "These runs were for 6 cuts of its faces together."]}}